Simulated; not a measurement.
{"formula": "Sc2Se3", "space_group": "R-3c", "property": "band gap", "method": {"name": "HSE06, without phonons or spin–orbit coupling, but for the values that name the coupling", "program": "dft", "known_error": "In our tests on 150 semiconductors to which it gave 1 to 4 eV, HSE06 missed the measured gap by 0.3 eV on average, and was up to about 1 eV too narrow in ionic ones."}, "notes": ["HSE06's band edges were sought on its k-mesh, at points where the ground state's bands lie at or near their edges, and where its own levels pointed to a narrower gap. So a place that symmetry doesn't fix is usually taken from those bands, and is only rough.", "The change that spin–orbit coupling makes to the gap is from HSE06 made self-consistent with it.", "In our tests on 16 gaps under 4 eV, HSE06 with the coupling was 0.2 eV narrower than measured on average, and it can be 1 eV narrower in an ionic crystal.", "Coordinates of k are in the reciprocal axes of the conventional cell."], "caution": "The crystal's structure or ground state is in some doubt; see the notes after the results.", "values": {"band_gap_eV": 2.01, "gap_type": "indirect", "valence_top_at": "Γ", "conduction_bottom_at": "near k = (0.3, 0.3, 0)", "least_direct_gap_eV": 2.13, "least_direct_gap_at": "Γ", "band_gap_with_spin_orbit_eV": 1.88, "least_direct_gap_with_spin_orbit_eV": 2.0}, "measured": ["Measured on Sc2Se3 (Fddd): band gap 2.13 eV."], "structure": {"cell": {"a": 6.745, "c": 18.49}, "sites": [["Sc", "12c", 0, 0, 0.1561], ["Se", "18e", 0.3129, 0, 0.25]], "relaxed_in": "r²SCAN", "starting_structure": "a calculated one from the Alexandria database"}, "ground_state": {"method": "r²SCAN", "program": "dft", "energy_above_hull_meV_per_atom": 46, "band_gap_eV": 1.45, "magnetic_order": "none"}, "notes_on_the_results": {"notes": ["The remaining notes are on the crystal's structure and ground state.", "The crystal lies 46 meV per atom above another structure of this formula, one from the Materials Project in space group Fddd."]}, "run_times": {"this_property": ["HSE06 single point with band energies, 2 runs (10 atoms): 29 s (50 k-points, bands at 4 k-points) and 43 s (4×4×4 k-mesh, bands at 2 k-points) on 16 vCPUs (Intel Xeon).", "r²SCAN+SOC single point with band energies (10 atoms, 3×3×3 k-mesh, with a search for the band edges over many further k-points): 4 s on 16 vCPUs (AMD EPYC).", "HSE06+SOC single point with band energies (10 atoms, 50 k-points, bands at 1 k-point): 2.1 min on 32 vCPUs (Intel Xeon).", "Together these used 88 vCPU-minutes."]}}